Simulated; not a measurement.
{"formula": "ScMg5", "space_group": "P4/mmm", "property": "plasma frequency and Fermi velocity", "method": {"name": "r²SCAN", "program": "The DFT code and BoltzTraP2 26.3.1", "known_error": "In our tests on 28 metals, its plasma frequencies missed the measured ones by 13% in the median and were mostly too high, most of all in the magnets Fe and FeSn, at 1.7 and 2.6 times the measured."}, "notes": ["BoltzTraP2 interpolated the bands from 360 irreducible k-points. The sums over the Fermi surface are at 300 K, without spin–orbit coupling. The plasma frequency is Drude's, unscreened. All electrons are taken to have one mean free path λ, which isn't calculated. Correlations that make electrons heavier are left out.", "These are the figures of the magnetic order that is given, and can change much with that order.", "The remaining notes are on the crystal's structure and ground state.", "r²SCAN can give a metal moments that are too large, or that the real one lacks, and can choose the wrong order."], "caution": "The crystal's structure or ground state is in some doubt; see the notes after the results.", "structure": {"cell": {"a": 3.354, "c": 12.156}, "sites": [["Sc", "1a", 0, 0, 0], ["Mg", "1d", 0.5, 0.5, 0.5], ["Mg", "2g", 0, 0, 0.3349], ["Mg", "2h", 0.5, 0.5, 0.1724]], "relaxed_in": "r²SCAN", "starting_structure": "a calculated one from the Alexandria database"}, "values": {"plasma_frequency_eV": 5.08, "rms_fermi_velocity_1e5_m_per_s": 6.89, "resistivity_times_mean_free_path_1e-16_ohm_m2": 14.3, "lowest_plasma_frequency_eV": 4.66, "highest_plasma_frequency_eV": 5.28, "resistivity_times_mean_free_path_along_best_axis_1e-16_ohm_m2": 13.5, "resistivity_times_mean_free_path_along_worst_axis_1e-16_ohm_m2": 16.1, "spin_polarisation_of_current_percent": -7}, "ground_state": {"method": "r²SCAN", "program": "dft", "energy_above_hull_meV_per_atom": 5, "magnetic_order": "ferromagnetic", "kind_of_order_is_decided_in_this_method": false}, "notes_on_the_results": {"notes": ["The plasma frequency is 5.28 eV in the ab plane and 4.66 along c, with a root mean square of 5.08.", "The resistivity times λ is 13.5 × 10⁻¹⁶ Ω m² in the ab plane and 16.1 along c, with a harmonic mean of 14.3.", "The mean plasma frequency is 3.46 eV for the majority spin and 3.72 eV for the minority spin, which add in squares. In these sums the two spins have 0.26 and 0.21 states per eV and atom, with root-mean-square velocities of 6.33 and 7.52 × 10⁵ m/s. With one relaxation time, the current's spin polarisation is 7%, in favour of the minority spin.", "The remaining notes are on the crystal's structure and ground state.", "The magnetic order is undecided, since the lowest states are too close to rank with confidence."]}, "run_times": {"this_property": ["r²SCAN single point with band energies, 5 runs (6 atoms, 676 k-points, spin-polarised): from 11 s (bands at 70 k-points) to 19 s (bands at 320 k-points) on 16 vCPUs (AMD EPYC), summing to 66 s.", "BoltzTraP2, band interpolation and Boltzmann transport, 3 runs (6 atoms): from 26 s (14 bands, 70 irreducible k-points) to 27 s (12 bands, 162 irreducible k-points) on 4 vCPUs (AMD EPYC), summing to 79 s.", "Together these used 23 vCPU-minutes."]}}